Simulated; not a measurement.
{"formula": "HgNF", "space_group": "P2_1/c", "property": "relaxed structure and formation energy", "method": {"name": "r²SCAN+rVV10", "program": "dft", "known_error": "On layered crystals in our tests, it missed measured formation enthalpies by 0.08 eV per atom and volumes by 1.9% on average; but in 131 F-rich crystals, r²SCAN+rVV10, mostly without a U, made every volume smaller than the measured one, by 6% on average. Its competing phases and elements may have used any of our builds. Put on one zero, their energies agreed within 0.13 meV per atom in nine of ten, but about one magnetic run in fifty ended in another state."}, "notes": ["The values with spin–orbit coupling rest on a further run, with no atom moved. All the others leave it out.", "The hull is built from a list of measured and predicted phases of these elements, in the same method. Most of those were relaxed by a learned potential and then loosely by DFT, which in a few left the potential's cell as it was.", "The formation energy is relative to solid Hg, N₂ molecules and F₂ molecules.", "Our list of phases has no other structure of this formula, so none was compared.", "The gap in r²SCAN+rVV10 is typically 20 to 30% too narrow, by our tests."], "structure": {"cell": {"a": 6.725, "b": 3.563, "c": 10.895, "beta": 114.21}, "sites": [["Hg", "4e", 0.054, 0.1686, 0.1118], ["N", "4e", 0.4587, -0.0225, 0.5334], ["F", "4e", 0.1794, 0.5787, 0.268]], "relaxed_in": "r²SCAN+rVV10", "before_relaxation": {"source": "a calculated one from the Alexandria database", "space_group": "P2_1/c", "cell": {"a": 7.757, "b": 3.771, "c": 11.156, "beta": 112.66}, "sites": [["Hg", "4e", 0.0374, 0.1559, 0.1109], ["N", "4e", 0.4398, 0.0043, 0.5154], ["F", "4e", 0.1497, 0.5786, 0.2573]]}}, "values": {"formation_energy_eV_per_atom": -0.833, "energy_above_hull_meV_per_atom": 101, "cohesive_energy_eV_per_atom": 2.97, "band_gap_eV": 2.33, "gap_is_direct": false, "least_direct_gap_eV": 2.97, "density_g_per_cm3": 6.52, "volume_Å3_per_atom": 19.84, "magnetic_order": "none", "formation_energy_with_spin_orbit_eV_per_atom": -0.825, "band_gap_with_spin_orbit_eV": 2.32, "least_direct_gap_with_spin_orbit_eV": 2.92, "dimensions_of_bonding": 2, "is_polar": false, "nearest_neighbours_Å": {"N–N": 1.09, "Hg–F": 2.14}, "neighbours": {"Hg": "3 F (1 at 2.14, 1 at 2.44 and 1 at 2.62 Å) and 1 Hg at 2.54 Å [HgF₃, with angles of 70, 78 and 97°]", "N": "1 N at 1.09 Å", "F": "3 Hg (1 at 2.14, 1 at 2.44 and 1 at 2.62 Å)"}, "lowest_mixture_of_other_formulas": [{"formula": "HgF", "space_group": "I4/mmm", "share_of_atoms": 0.667, "formation_energy_eV_per_atom": -1.377, "structure_is_from": "the Materials Project"}, {"formula": "N2", "space_group": "P4_2/mnm", "share_of_atoms": 0.333, "formation_energy_eV_per_atom": -0.047, "structure_is_from": "the Materials Project"}], "energy_above_that_mixture_meV_per_atom": 101}, "notes_on_the_results": {"notes": ["DFT reaches this structure both by itself and after a learned potential has taken the relaxation's first steps. No distortion of lower symmetry was looked for, except any that an order of spins or orbitals brings, so the crystal may be unstable against one.", "Through its 3 F, Hg shares edges with 2 Hg, and corners with 2 Hg (Hg–F–Hg 97°). That count leaves out N.", "The strongest bonds, judged by their lengths, form layers and separate N₂ groups, and the shortest contact between those is N–F at 2.96 Å.", "No moments survive from a start with parallel spins.", "The band gap is indirect, from a point near k = (0.04, 0.46, 0.03) to Γ. The least direct gap lies at the zone-boundary point k = (0, 0.5, 0.5). Here k is in the reciprocal axes of the conventional cell."]}, "run_times": {"relaxation_and_ground_state": ["The learned potential PET-MAD, first guess at the structure, which DFT may not use (12 atoms): 12 s on 4 vCPUs (AMD EPYC).", "r²SCAN+rVV10 single point, 3 runs (12 atoms): from 6 s (24 k-points) to 20 s (48 k-points, spin-polarised) on 4 vCPUs (Intel Xeon), summing to 45 s.", "r²SCAN+rVV10 relaxation, 4 runs (12 atoms): from 5 s (48 k-points, 2 steps) to 13 s (48 k-points, 13 steps) on 16 vCPUs (Intel Xeon), summing to 39 s.", "r²SCAN+rVV10 relaxation (12 atoms, 24 k-points, 2 steps): 8 s on 4 vCPUs (Intel Xeon).", "r²SCAN+rVV10 single point with band energies, 2 runs (12 atoms, 48 k-points): 5 s (bands at 37 k-points) and 8 s (bands at 102 k-points) on 16 vCPUs (Intel Xeon).", "r²SCAN+rVV10+SOC single point with band energies (12 atoms, 24 k-points, bands at 13 k-points): 16 s on 16 vCPUs (Intel Xeon).", "Together these used 22 vCPU-minutes."]}}